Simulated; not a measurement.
{"formula": "Cs3Er2YS6", "space_group": "C2/m", "property": "effective masses", "method": {"name": "r²SCAN+rVV10 without spin–orbit coupling or phonons, as the bare bands' conductivity masses, averaged over each edge's carriers at 300 K", "program": "Our DFT code and BoltzTraP2 26.3.1", "known_error": "We have no test with 4f electrons in the core, and in our tests against HSE06 with spin–orbit coupling, r²SCAN's mean masses were 8% off for the electrons of 12 semiconductors and 13% off for the holes of nine, which were mostly too light."}, "notes": ["A carrier's mass is the harmonic mean over directions.", "The distance to the next band is the least at one k-point, among the states within 0.1 eV of the edge.", "Real 4f levels, which are left out, can lie within the gap, and then take the place of a band edge.", "Spin–orbit coupling splits a degenerate valence top, and can make the holes' density-of-states mass lighter.", "Coordinates of k are in the reciprocal axes of the conventional cell.", "The remaining notes are on the crystal's structure and ground state.", "Er is calculated as trivalent, with its 4f electrons held in the core, so their moment and levels are left out. Its PAW file is pslibrary's, regenerated with an added f projector that was set by agreement with VASP.", "The gap in r²SCAN+rVV10 is usually too narrow, but the 4f levels that are left out, above all Pr's and Tb's, can really lie inside a wide gap, and make the real one narrower still."], "caution": "Some of these results are doubtful; see the notes after them.", "structure": {"cell": {"a": 6.981, "b": 12.09, "c": 8.343, "beta": 106.2}, "sites": [["Cs", "2a", 0, 0, 0], ["Cs", "4g", 0, 0.3338, 0], ["Er", "4h", 0, 0.1667, 0.5], ["Y", "2d", 0, 0.5, 0.5], ["S", "4i", 0.2245, 0, 0.6818], ["S", "8j", 0.2288, 0.3319, 0.682]], "relaxed_in": "r²SCAN+rVV10", "starting_structure": "a calculated one from the Alexandria database"}, "values": {"electron_mass_mₑ": 0.47, "electron_masses_by_direction_mₑ": {"along a": 0.44, "along b": 0.44, "normal to the ab plane": 0.56}, "electron_density_of_states_mass_mₑ": 1.1, "effective_density_of_conduction_states_at_300_K_per_cm3": 3.1e+19, "conduction_bottom_at": "zone-boundary point k = (0.5, 0.5, −0.5)", "distance_to_the_next_conduction_band_eV": 0.6, "hole_mass_mₑ": 0.98, "hole_masses_by_direction_mₑ": {"along b": 0.7, "along a": 0.7, "normal to the ab plane": 4.9}, "hole_density_of_states_mass_mₑ": 1.9, "effective_density_of_valence_states_at_300_K_per_cm3": 6.6e+19, "valence_top_at": "Γ", "distance_to_the_next_valence_band_eV": 0.0}, "ground_state": {"method": "r²SCAN+rVV10", "program": "our DFT code", "energy_above_hull_meV_per_atom": 3, "magnetic_order_without_4f_moments": "none"}, "notes_on_the_results": {"notes": ["Two bands meet at the valence top, to within 5 meV.", "HSE06 puts the conduction bottom at zone-boundary point k = (0, 1, 0), so the electrons' masses may differ from these."]}, "run_times": {"this_property": ["Our DFT code, r²SCAN+rVV10 single point with band energies, 6 runs (12 atoms, 30 k-points): from 10 s (bands at 47 k-points) to 54 s (bands at 320 k-points) on 16 vCPUs (Intel Xeon), summing to 3.0 min.", "BoltzTraP2, band interpolation and Boltzmann transport (12 atoms, 6 bands, 610 irreducible k-points): 47 s on 4 vCPUs (AMD EPYC).", "Together these used 51 vCPU-minutes."]}}